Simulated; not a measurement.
{"formula": "SrCa10Ag3", "space_group": "Fm-3m", "property": "Bader charges", "method": {"name": "r²SCAN, with Bader's analysis of the density", "program": "our DFT code", "known_error": "In our tests on over 100 crystals, our DFT code's and VASP's mean charges of an element differed by 0.01 e in the median, and by about 0.3 e at most, in perchlorates, where our DFT code's match a calculation with all the electrons."}, "notes": ["Sites are numbered by element in the order of the structure's list, and are given only where an element's atoms differ by 0.05 e or more.", "A Bader charge is not an oxidation state: in a salt it's usually smaller, and in an alloy it also counts how the atoms share the space.", "Our own script averages the atoms' charges, and gives any maximum of the density on a bond between two like atoms of a non-metal or metalloid to those atoms.", "Electrons between the atoms, as in an electride, count as an atom's unless the density has a maximum there."], "values": {"mean_charges_e": {"Sr": 0.97, "Ca": 0.81, "Ag": -3.03}, "charges_of_unlike_sites_e": {"Ca1": 1.09, "Ca2": 0.62}, "mean_basin_volumes_Å3": {"Sr": 31.8, "Ca": 28.7, "Ag": 69.3}}, "structure": {"cell": {"a": 16.146}, "sites": [["Sr", "8c", 0.25, 0.25, 0.25], ["Ca", "32f", 0.3862, 0.3862, 0.3862], ["Ca", "48h", 0, 0.1686, 0.1686], ["Ag", "24e", 0.2717, 0, 0]], "relaxed_in": "r²SCAN", "starting_structure": "a calculated one from the Alexandria database"}, "ground_state": {"method": "r²SCAN", "program": "our DFT code", "energy_above_hull_meV_per_atom": 46, "magnetic_order": "none"}, "run_times": {"this_property": ["Our DFT code, r²SCAN single point with Bader charges (28 atoms, 5×5×5 k-mesh): 32 s on 16 vCPUs (Intel Xeon)."]}}